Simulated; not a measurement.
{"formula": "Ca2MgAs2", "space_group": "Cmc2_1", "property": "point defect", "of": {"defect": "interstitial As"}, "method": {"name": "r²SCAN+rVV10 supercell at one k-point, searched from several starting structures in PBEsol, corrected for its size, and set against HSE06's band edges", "program": "VASP 6.6.1, with our DFT code for the band edges and the permittivity, and pydefect 0.10.1 for the correction"}, "notes": ["Charges from +3 to −3 were calculated, in a supercell of 50 atoms whose images lie 11.0 Å apart. There, at one mean-value k-point, away from Γ, VASP relaxed 23 defect structures with PBEsol, and then, with r²SCAN+rVV10, the best at each charge that the defect held. A relaxation stops, often at its first step in the second functional, once it is predicted to gain under 4 meV more in the first or 8 meV in the second, and that gain is counted. One that runs out of steps may have up to 50 meV left. The size correction (after Kumagai and Oba) uses a static permittivity of 14.3 to 15.1 by axis.", "The remaining notes are on the crystal's structure and ground state.", "The gap in r²SCAN+rVV10 is typically 20 to 30% too narrow, by our tests."], "caution": "Some of these results are doubtful; see the notes after them.", "values": {"host_band_gap_eV": 1.9, "stable_charges": [2, 1, -1], "further_charges_may_be_stable": true, "transition_levels": [{"charges": "+2/+1", "above_valence_band_eV": 0.01, "below_conduction_band_eV": 1.88}, {"charges": "+1/-1", "above_valence_band_eV": 0.75, "below_conduction_band_eV": 1.15}], "formation_energy_with_fermi_level_at_valence_band_top_eV": {"+3": 1.69, "+2": 1.43, "+1": 1.45, "0": 2.27, "-1": 2.94, "-2": 5.47}, "formation_energy_with_fermi_level_in_mid_gap_eV": 1.99, "growth_for_these_energies": {"favours_the_defect": "most", "chemical_potentials_from_elements_at_0_K_eV": {"As": -1.02}, "in_equilibrium_with": ["solid CaMg₂As₂ from the Materials Project", "solid Ca₄As₃ from the Materials Project"]}, "opposite_growth": {"chemical_potentials_from_elements_at_0_K_eV": {"As": -2.6}, "in_equilibrium_with": ["elemental Mg", "solid Ca₃As₂ from our own calculations"], "adds_to_formation_energy_eV": 1.59}, "unpaired_electrons": {"+2": 1, "+1": 0, "-1": 0}, "capture_of_a_carrier": {"charge_before": 1, "captures": "electron", "zero_phonon_line_eV": 1.07, "relaxation_energy_eV": 0.55, "mean_phonon_energy_meV": null, "huang_rhys_factor": null, "classical_barrier_to_nonradiative_capture_eV": null, "emission_peak_if_radiative_eV": 0.53, "emission_width_at_300_K_eV": 0.41}}, "structure": {"cell": {"a": 4.284, "b": 16.198, "c": 7.205}, "sites": [["Ca", "4a", 0, 0.0345, 0], ["Ca", "4a", 0, 0.2013, 0.3364], ["Mg", "4a", 0, 0.4022, 0.157], ["As", "4a", 0, 0.1767, 0.7513], ["As", "4a", 0, 0.4383, 0.7918]], "relaxed_in": "r²SCAN+rVV10", "starting_structure": "a calculated one, made by putting other elements into a structure from the Materials Project or the Crystallography Open Database and relaxing it with the learned potential PET-OMat"}, "ground_state": {"method": "r²SCAN+rVV10", "program": "our DFT code", "energy_above_hull_meV_per_atom": 0, "magnetic_order": "none"}, "notes_on_the_results": {"notes": ["Aligned by the mean electrostatic potential, HSE06's valence-band top lies 0.19 eV below r²SCAN+rVV10's, and its conduction-band bottom 0.12 eV above r²SCAN+rVV10's, whose gap is 1.59 eV with the supercell's settings. Unless it is said below, a deep level stays put while those edges move, so its depth changes by that edge's shift.", "The level (+1/−1) takes more than one electron at once, but there the charge 0 lies 0.08 eV higher, so near that a negative U isn't shown.", "At a charge of −1, it has 1 As at 2.53 Å, 3 Ca at 2.75 to 2.90 Å and 1 Mg at 2.85 Å, and one Ca atom has moved 0.9 Å away from it. At a charge of +1, it has 2 As at 2.46 to 2.52 Å and 1 Ca at 2.98 Å. At a charge of +2, with one unpaired electron and 58% of the atoms' spin on three As, it has 2 As at 2.48 Å.", "From its element at 0 K, whatever else that would form, it costs 1.02 eV less.", "At a charge of +1 the defect can capture an electron from the conduction-band bottom, which frees 1.07 eV. The atoms then rearrange, by 40.2 amu^½ Å in mass-weighted distance, and give 0.55 eV to phonons, so the emission peaks at 0.53 eV. Of that relaxation, 0.10 eV is the correction for the cell's size, mostly for the ions' polarisation beyond it. The motion and its forces are only those within the cell. An atom moves by 1.5 Å or more, so that distance is too long if a like site lies nearer. By the forces that set off that motion, the phonons' mean energy is 19 meV, and so the Huang–Rhys factor is 28. That makes the band 0.24 eV wide at half its height in the cold, and 0.41 eV at 300 K. The two states' parabolas cross 0.13 eV up, which is the classical barrier to capture without light. Any error in HSE06's gap passes into these energies. This capture is at the level (+1/0), 0.82 eV above the valence-band top and 1.07 eV below the conduction-band bottom. That isn't among the levels above, since the state at a charge of 0 misses being stable by 0.08 eV where it comes nearest. In that state, with one unpaired electron and 46% of the atoms' spin on one As, it has 2 As at 2.60 to 3.00 Å, 3 Ca at 2.80 to 2.99 Å and 1 Mg at 3.06 Å, and one Ca atom has moved 0.9 Å away from it. One pair of parabolas doesn't describe so long a move, so the phonons' energy, the Huang–Rhys factor and the barrier can't be trusted. In our tests in GaN, this method's emission peaks were 0.15 to 0.9 eV too low.", "That near the valence-band top, and at so high a charge, (+2/+1) may not lie in the gap at all, given the error of the correction for the cell's size.", "With the Fermi level at the valence-band top, the formation energy is 7.77 eV at a charge of −3. By these runs that charge is never stable, and in a larger cell the defect may not keep it.", "At a charge of +3, where it isn't stable, the last carriers may be the band's own, which only so small a cell holds near the defect. The level (+2/+1) lies inside r²SCAN's own valence band, and would leave the gap if it moved with that edge to HSE06's. Each charge's spin was chosen at a k-point that splits degenerate levels, and in PBEsol unless another came close there, so a higher one may be the true one. Only its likeliest places were calculated, so a lower one may have been missed. Only the nearest neighbours are listed, so longer bonds may be left out."], "on_the_method": {"known_error": "This sort of defect wasn't checked systematically, but donors' levels deeper than 0.1 eV were 0.4 eV from measured ones on average, and anion vacancies' 0.6 eV; formation energies were 0.5 eV off for Schottky and Frenkel pairs, nearly all in halides, and a like calculation of neutral oxygen vacancies was 0.8 eV off."}}, "run_times": {"this_property": ["Our DFT code, r²SCAN single point, 2 runs (10 atoms): 10 s (48 k-points) and 23 s (162 k-points) on 4 vCPUs (AMD EPYC).", "Our DFT code, r²SCAN single point with band energies, 4 runs (10 atoms, 48 k-points): from 9 s (bands at 7 k-points) to 32 s (bands at 67 k-points) on 4 vCPUs (AMD EPYC), summing to 66 s.", "Our DFT code, HSE06 single point with band energies (10 atoms, 48 k-points, bands at 2 k-points): 75 s on 16 vCPUs (AMD EPYC).", "Our DFT code, r²SCAN single point with band energies (10 atoms, 80 k-points, bands at 4 k-points): 14 s on 4 vCPUs (AMD EPYC).", "Our DFT code, r²SCAN DFPT Γ-point phonons, permittivity and Born charges with their ground state (10 atoms, 60 k-points, further k-points of its own for the field's response): 41 s on 16 vCPUs (AMD EPYC).", "pydefect, finite-size charge corrections, 28 runs: 2 to 3 s each on 4 vCPUs, summing to 61 s.", "Its runs, timed or not, include those on the perfect crystal, and any on an element, but not those behind its hull of competing phases."]}}